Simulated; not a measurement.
{"formula": "Ni3GeAs", "space_group": "Pmmn", "property": "Bader charges", "method": {"name": "r²SCAN, with Bader's analysis of the density", "program": "our DFT code", "known_error": "In our tests on over 100 crystals, our DFT code's and VASP's mean charges of an element differed by 0.01 e in the median, and by about 0.3 e at most, in perchlorates, where our DFT code's match a calculation with all the electrons."}, "notes": ["Sites are numbered by element in the order of the structure's list, and are given only where an element's atoms differ by 0.05 e or more.", "A Bader charge is not an oxidation state: in a salt it's usually smaller, and in an alloy it also counts how the atoms share the space.", "Our own script averages the atoms' charges, and gives any maximum of the density on a bond between two like atoms of a non-metal or metalloid to those atoms.", "Electrons between the atoms, as in an electride, count as an atom's unless the density has a maximum there."], "structure": {"origin_choice": 2, "cell": {"a": 3.764, "b": 5.035, "c": 6.651}, "sites": [["Ni", "2a", 0.25, 0.25, 0.0803], ["Ni", "4e", 0.25, 0.4995, 0.7273], ["Ge", "2b", 0.25, 0.75, 0.12], ["As", "2a", 0.25, 0.25, 0.4264]], "relaxed_in": "r²SCAN", "starting_structure": "a calculated one from the Alexandria database"}, "values": {"mean_charges_e": {"Ni": 0.01, "Ge": 0.15, "As": -0.18}, "charges_of_unlike_sites_e": {"Ni1": -0.08, "Ni2": 0.05}, "mean_basin_volumes_Å3": {"Ni": 10.9, "Ge": 13.8, "As": 16.4}}, "ground_state": {"method": "r²SCAN", "program": "our DFT code", "energy_above_hull_meV_per_atom": 59, "magnetic_order": "none"}, "run_times": {"this_property": ["Our DFT code, r²SCAN single point with Bader charges (10 atoms, 700 k-points): 61 s on 4 vCPUs (Intel Xeon)."]}}